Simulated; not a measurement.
{"formula": "Ru2NbSn", "space_group": "I4/mmm", "property": "relaxed structure and formation energy", "method": {"name": "r²SCAN", "program": "dft", "known_error": "On alloys and other crystals with few anions or none in our tests, it missed measured formation enthalpies by 0.05 eV per atom and volumes by 1.5% on average. Its competing phases and elements may have used one too. Put on one zero, their energies agreed within 0.13 meV per atom in nine of ten, but about one magnetic run in fifty ended in another state."}, "notes": ["A learned potential took the relaxation's first steps, and DFT finished it. No distortion of lower symmetry was looked for, except any that an order of spins or orbitals brings, so the crystal may be unstable against one.", "The values with spin–orbit coupling rest on a further run, with no atom moved. All the others leave it out.", "The hull is built from a list of measured and predicted phases of these elements, in the same method. Most of those were relaxed by a learned potential and then loosely by DFT, which in a few left the potential's cell as it was.", "In our tests the cohesive energies of 22 transition metals missed by 0.4 eV per atom on average, and a compound carries its elements' errors in proportion.", "The states at the Fermi level are averaged over about 0.1 eV.", "The formation energy is relative to hcp Ru, bcc Nb and grey Sn.", "r²SCAN puts grey tin, the reference for Sn, about 0.1 eV per atom too far below white tin, the metal (against the real difference in Mehl et al., arXiv:2010.07168). So a metal's formation energy can be about 0.1 eV too high for each Sn atom, as our fit to measured intermetallics also finds, with a wide scatter. That changes its energy above the hull only where elemental Sn is a competing phase."], "structure": {"cell": {"a": 4.299, "c": 6.94}, "sites": [["Ru", "4d", 0, 0.5, 0.25], ["Nb", "2a", 0, 0, 0], ["Sn", "2b", 0, 0, 0.5]], "relaxed_in": "r²SCAN", "before_relaxation": {"source": "a calculated one from the Open Quantum Materials Database", "space_group": "I4/mmm", "cell": {"a": 4.323, "c": 7.006}, "sites": [["Ru", "4d", 0, 0.5, 0.25], ["Nb", "2a", 0, 0, 0], ["Sn", "2b", 0, 0, 0.5]]}}, "values": {"formation_energy_eV_per_atom": -0.314, "energy_above_hull_meV_per_atom": 21, "cohesive_energy_eV_per_atom": 5.89, "band_gap_eV": 0.0, "states_at_fermi_level_per_eV_per_atom": 0.42, "unenhanced_sommerfeld_coefficient_mJ_per_K2_per_mol_of_atoms": 0.99, "density_g_per_cm3": 10.71, "volume_Å3_per_atom": 16.03, "magnetic_order": "none", "formation_energy_with_spin_orbit_eV_per_atom": -0.312, "band_gap_with_spin_orbit_eV": 0.0, "states_at_fermi_level_with_spin_orbit_per_eV_per_atom": 0.42, "dimensions_of_bonding": 3, "is_polar": false, "nearest_neighbours_Å": {"Ru–Nb": 2.76, "Ru–Sn": 2.76}, "neighbours": {"Ru": "4 Nb at 2.76 Å, 4 Sn at 2.76 Å and 4 Ru at 3.04 Å", "Nb": "8 Ru at 2.76 Å and 4 Sn at 3.04 Å", "Sn": "8 Ru at 2.76 Å and 4 Nb at 3.04 Å"}, "lowest_mixture_of_other_formulas": [{"formula": "Nb2Ru3Sn2", "space_group": "R3m", "share_of_atoms": 0.875, "formation_energy_eV_per_atom": -0.383, "structure_is_from": "OQMD"}, {"formula": "Ru", "share_of_atoms": 0.125}], "energy_above_that_mixture_meV_per_atom": 21}, "notes_on_the_results": {"notes": ["Another structure of this formula, one from the Materials Project in space group I4/mmm too but with its atoms arranged differently, lies 23 meV per atom above the crystal.", "The relaxed crystal is itself among the listed phases, one from OQMD.", "No lower state came from starting with parallel or opposed spins. The first, coarse run had moments, which died in the relaxation."]}, "run_times": {"relaxation_and_ground_state": ["The learned potential PET-MAD, first guess at the structure, which DFT may not use (4 atoms): 10 s on 4 vCPUs (Intel Xeon).", "r²SCAN single point, 12 runs: from 5 s (4 atoms, 864 k-points, light settings) to 33 s (8 atoms, 432 k-points, spin-polarised, light settings) on 4 vCPUs (AMD EPYC), summing to 2.3 min.", "r²SCAN relaxation, 2 runs (4 atoms, 600 k-points, spin-polarised, 5 steps): 14 to 16 s each on 4 vCPUs (AMD EPYC).", "r²SCAN relaxation (4 atoms, 3,456 k-points, 4 steps): 10 s on 16 vCPUs (AMD EPYC).", "r²SCAN single point with band energies (4 atoms, 9×9×9 k-mesh, bands at 307 k-points): 10 s on 4 vCPUs (AMD EPYC).", "r²SCAN single point with density of states (4 atoms, 14×14×14 k-mesh): 14 s on 4 vCPUs (AMD EPYC).", "r²SCAN+SOC single point with density of states (4 atoms, 14×14×14 k-mesh): 15 s on 16 vCPUs (AMD EPYC).", "Together these used 20 vCPU-minutes."]}}